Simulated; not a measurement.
{"formula": "Zn3AsP", "space_group": "P2_1/m", "property": "electric field gradients and quadrupole couplings", "method": {"name": "r²SCAN", "program": "dft", "known_error": "In our tests on 74 crystals, 83 quadrupole couplings of various elements lay typically 10% from the measured ones, and within 25% four times in five, though small ones can be far off."}, "notes": ["The gradients are for atoms at rest. Vzz is the tensor's principal value of largest size. A coupling is the size of eQVzz/h, for the isotope's tabulated quadrupole moment Q (Stone, IAEA, INDC(NDS)-0833, 2021). A site's number counts its element's sites in the structure's order."], "caution": "Some of these results are doubtful; see the notes after them.", "values": {"sites": {"Zn1": {"Vzz_1e21_V_per_m2": -2.61, "asymmetry": 0.36, "isotope": "67Zn", "quadrupole_coupling_size_MHz": 7.7, "highest_NQR_line_MHz": 2.26}, "Zn2": {"Vzz_1e21_V_per_m2": -2.39, "asymmetry": 0.31, "isotope": "67Zn", "quadrupole_coupling_size_MHz": 7.04, "highest_NQR_line_MHz": 2.07}, "Zn3": {"Vzz_1e21_V_per_m2": 11.8, "asymmetry": 0.94, "isotope": "67Zn", "quadrupole_coupling_size_MHz": 34.8, "highest_NQR_line_MHz": 9.28}, "As": {"Vzz_1e21_V_per_m2": -6.04, "asymmetry": 0.42, "Vzz_axis": "along a", "isotope": "75As", "quadrupole_coupling_size_MHz": 45.4, "highest_NQR_line_MHz": 23.4}, "P": {"Vzz_1e21_V_per_m2": -2.06, "asymmetry": 0.76}}}, "structure": {"cell": {"a": 5.61, "b": 4.101, "c": 8.419, "beta": 91.51}, "sites": [["Zn", "2e", 0.0048, 0.25, 0.3447], ["Zn", "2e", 0.4878, 0.25, 0.3478], ["Zn", "2e", 0.8139, 0.25, 0.006], ["As", "2e", 0.2522, 0.25, 0.606], ["P", "2e", 0.2457, 0.25, 0.1109]], "relaxed_in": "r²SCAN", "starting_structure": "a calculated one from the Alexandria database"}, "ground_state": {"method": "r²SCAN", "program": "dft", "energy_above_hull_meV_per_atom": 86, "magnetic_order": "none"}, "notes_on_the_results": {"notes": ["By Löwdin's projections, As's p orbital along the axis of Vzz holds 1.62 electrons, and the two across it 1.53 each on average. These counts move charge from anions to cations, so they compare only between sites with like neighbours, and to about 0.03 electron. In our tests an imbalance of under 0.2 electron followed the gradient poorly.", "Where the asymmetry is near 1, Vzz's sign and axis say little.", "The remaining notes are on the crystal's structure and ground state.", "In r²SCAN, a gap as narrow as this crystal's is often half the real one, or less."]}, "run_times": {"this_property": ["r²SCAN single point with electric field gradients (10 atoms, 210 k-points): 13 s on 4 vCPUs (AMD EPYC).", "r²SCAN single point (10 atoms, 210 k-points): 23 s on 4 vCPUs (AMD EPYC).", "Together these used 2.4 vCPU-minutes."]}}